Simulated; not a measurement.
{"formula": "Co2OF3", "space_group": "Cmcm", "property": "effective masses", "method": {"name": "r²SCAN+U without spin–orbit coupling or phonons, as the bare bands' conductivity masses, averaged over each edge's carriers at 300 K", "program": "The DFT code and BoltzTraP2 26.3.1"}, "notes": ["A carrier's mass is the harmonic mean over directions.", "The distance to the next band is the least at one k-point, among the states within 0.1 eV of the edge.", "A density-of-states mass is that of one band with both spins which would hold as many carriers.", "The moments are held in their order, which a real crystal may have lost at 300 K. Another order, even of nearly the same energy, can halve or double a heavy mass.", "These masses can depend strongly on the U, and with the same U two codes differed by a quarter in one of our tests. Real carriers in such a crystal may hop as small polarons, which are left out.", "Coordinates of k are in the reciprocal axes of the conventional cell.", "The remaining notes are on the crystal's structure and ground state.", "In our tests on five chlorides and bromides, the gap in r²SCAN with a U was up to 1.5 eV too narrow. We have tested no fluoride, whose gap may be several eV too narrow.", "r²SCAN+U can choose the wrong magnetic order, or give one to a crystal that really has none."], "caution": "Some of these results are doubtful; see the notes after them.", "values": {"electron_mass_mₑ": 11, "electron_masses_by_direction_mₑ": {"along c": 7.4, "along b": 9.9, "along a": 20}, "electron_density_of_states_mass_mₑ": 8.0, "effective_density_of_conduction_states_at_300_K_per_cm3": 5.7e+20, "conduction_bottom_at": "near k = (0, 0.64, 0)", "distance_to_the_next_conduction_band_of_its_spin_eV": 0.0, "distance_to_the_conduction_bottom_of_the_other_spin_eV": 2.24, "hole_mass_mₑ": 9.8, "hole_masses_by_direction_mₑ": {"along c": 5.3, "along b": 16, "along a": 19}, "hole_density_of_states_mass_mₑ": 8.4, "effective_density_of_valence_states_at_300_K_per_cm3": 6.1e+20, "valence_top_at": "Γ", "distance_to_the_next_valence_band_of_its_spin_eV": 0.0, "distance_to_the_valence_top_of_the_other_spin_eV": 0.12}, "structure": {"cell": {"a": 6.737, "b": 6.333, "c": 12.459}, "sites": [["Co", "4a", 0, 0, 0], ["Co", "4c", 0, -0.0007, 0.25], ["Co", "8f", 0, 0.4639, 0.1247], ["O", "8f", 0, 0.1899, 0.1241], ["F", "8e", 0.3061, 0, 0], ["F", "8f", 0, 0.2229, 0.6265], ["F", "8g", 0.1936, 0.4915, 0.25]], "relaxed_in": "r²SCAN+U (U = 2.3 eV on Co)", "starting_structure": "a calculated one from the Materials Project"}, "ground_state": {"method": "r²SCAN+U", "program": "dft", "energy_above_hull_meV_per_atom": 62, "magnetic_order": "ferrimagnetic", "kind_of_order_is_decided_in_this_method": false}, "notes_on_the_results": {"notes": ["The gap of these bands, 1.21 eV, is well under HSE06's, 2.35, but HSE06 can overstate the gaps of such compounds, so either may be the nearer."], "on_the_method": {"known_error": "We have no test on magnets or on bands as narrow as its electrons' and holes', whose masses depend strongly on the functional and the U, and whose real carriers often hop as small polarons."}}, "run_times": {"this_property": ["r²SCAN+U single point with band energies, 6 runs (24 atoms, 144 k-points, spin-polarised): from 34 s (bands at 2 k-points) to 3.9 min (bands at 320 k-points) on 16 vCPUs (Intel Xeon), summing to 14 min.", "BoltzTraP2, band interpolation and Boltzmann transport (24 atoms, 15 bands, 535 irreducible k-points): 12 s on 4 vCPUs (AMD EPYC).", "Together these used 3.9 vCPU-hours."]}}